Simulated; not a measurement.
{"formula": "MgZn2Se3", "space_group": "Cc", "property": "Bader charges", "method": {"name": "r²SCAN, with Bader's analysis of the density", "program": "our DFT code", "known_error": "In our tests on over 100 crystals, our DFT code's and VASP's mean charges of an element differed by 0.01 e in the median, and by about 0.3 e at most, in perchlorates, where our DFT code's match a calculation with all the electrons."}, "notes": ["Sites are numbered by element in the order of the structure's list, and are given only where an element's atoms differ by 0.05 e or more.", "A Bader charge is not an oxidation state: in a salt it's usually smaller, and in an alloy it also counts how the atoms share the space.", "Our own script averages the atoms' charges, and gives any maximum of the density on a bond between two like atoms of a non-metal or metalloid to those atoms.", "The remaining notes are on the crystal's structure and ground state.", "The gap in r²SCAN is typically 20 to 30% too narrow, by our tests."], "structure": {"cell": {"a": 7.051, "b": 12.24, "c": 7.043, "beta": 109.34}, "sites": [["Mg", "4a", 0, 0.0857, 0], ["Zn", "4a", 0.0008, 0.2526, 0.5004], ["Zn", "4a", 0.0018, 0.4172, 0.0004], ["Se", "4a", 0.3699, 0.4111, 0.1162], ["Se", "4a", 0.3714, 0.2432, 0.629], ["Se", "4a", 0.386, 0.0824, 0.1296]], "relaxed_in": "r²SCAN", "starting_structure": "a calculated one from the Alexandria database"}, "values": {"mean_charges_e": {"Mg": 1.65, "Zn": 0.84, "Se": -1.11}, "charges_of_unlike_sites_e": {"Se1": -1.24, "Se2": -1.04, "Se3": -1.04}, "mean_basin_volumes_Å3": {"Mg": 6.8, "Zn": 14.8, "Se": 35.7}}, "ground_state": {"method": "r²SCAN", "program": "our DFT code", "energy_above_hull_meV_per_atom": 13, "magnetic_order": "none"}, "run_times": {"this_property": ["Our DFT code, r²SCAN single point with Bader charges (12 atoms, 135 k-points): 53 s on 4 vCPUs (Intel Xeon)."]}}